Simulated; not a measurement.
{"formula": "Fe2Pt3Au", "space_group": "P4/mmm", "property": "plasma frequency and Fermi velocity", "method": {"name": "r²SCAN", "program": "The DFT code and BoltzTraP2 26.3.1", "known_error": "In our tests on 28 metals, its plasma frequencies missed the measured ones by 13% in the median and were mostly too high, most of all in the magnets Fe and FeSn, at 1.7 and 2.6 times the measured."}, "notes": ["BoltzTraP2 interpolated the bands from 225 irreducible k-points. The sums over the Fermi surface are at 300 K, without spin–orbit coupling. The plasma frequency is Drude's, unscreened. All electrons are taken to have one mean free path λ, which isn't calculated. Correlations that make electrons heavier are left out.", "These are the figures of the magnetic order that is given, and can change much with that order.", "The remaining notes are on the crystal's structure and ground state.", "r²SCAN puts the magnetic metals Cr, Fe and Co too low in energy beside many of their compounds, so one that has been made can seem unstable, most of all where that element is among its competing phases.", "r²SCAN can give a metal moments that are too large, or that the real one lacks, and can choose the wrong order."], "caution": "The crystal's structure or ground state is in some doubt; see the notes after the results.", "values": {"plasma_frequency_eV": 6.67, "rms_fermi_velocity_1e5_m_per_s": 6.2, "resistivity_times_mean_free_path_1e-16_ohm_m2": 8.16, "lowest_plasma_frequency_eV": 5.78, "highest_plasma_frequency_eV": 7.07, "resistivity_times_mean_free_path_along_best_axis_1e-16_ohm_m2": 6.77, "resistivity_times_mean_free_path_along_worst_axis_1e-16_ohm_m2": 13.9, "spin_polarisation_of_current_percent": 37}, "structure": {"cell": {"a": 2.77, "c": 11.553}, "sites": [["Fe", "2g", 0, 0, 0.1595], ["Pt", "1c", 0.5, 0.5, 0], ["Pt", "2h", 0.5, 0.5, 0.3117], ["Au", "1b", 0, 0, 0.5]], "relaxed_in": "r²SCAN", "starting_structure": "a calculated one from the Alexandria database"}, "ground_state": {"method": "r²SCAN", "program": "dft", "energy_above_hull_meV_per_atom": 31, "magnetic_order": "ferromagnetic", "kind_of_order_is_decided_in_this_method": false}, "notes_on_the_results": {"notes": ["The plasma frequency is 7.07 eV in the ab plane and 5.78 along c, with a root mean square of 6.67.", "The resistivity times λ is 6.77 × 10⁻¹⁶ Ω m² in the ab plane and 13.9 along c, with a harmonic mean of 8.16.", "The mean plasma frequency is 5.51 eV for the majority spin and 3.76 eV for the minority spin, which add in squares. In these sums the two spins have 0.15 and 0.50 states per eV and atom, with root-mean-square velocities of 10.6 and 3.98 × 10⁵ m/s. With one relaxation time, the current's spin polarisation is 37%, in favour of the majority spin.", "The remaining notes are on the crystal's structure and ground state.", "The magnetic order is undecided, since the lowest states are too close to rank with confidence."]}, "run_times": {"this_property": ["r²SCAN single point with band energies, 3 runs (6 atoms, 1,568 k-points, spin-polarised): from 17 s (bands at 98 k-points) to 25 s (bands at 320 k-points) on 16 vCPUs (AMD EPYC), summing to 60 s.", "BoltzTraP2, band interpolation and Boltzmann transport, 2 runs (6 atoms, 17 bands): 28 s (98 irreducible k-points) and 31 s (225 irreducible k-points) on 4 vCPUs (AMD EPYC).", "Together these used 20 vCPU-minutes."]}}